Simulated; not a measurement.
{"formula": "ZrTi3Fe4", "space_group": "P4/mmm", "property": "magnetocrystalline anisotropy and orbital moments", "method": {"name": "r²SCAN with spin–orbit coupling, in the projected form, by second variation, summed by tetrahedra, without the spins' canting", "program": "dft", "known_error": "On 20 ferromagnetic metals in our tests, given their measured structures and orders, it had the measured easy direction for 16 and the anisotropy constant within a factor of two for 10, but another order can reverse its sign. r²SCAN has no unique form for spins that can tilt. On 60 random magnets with small cells, in the DFT code but with smearing, older PAW data and coarser k-meshes, the spin–orbit part in its multicollinear form, which we trust less, differed from the projected form's by a median of 21%, and had the other sign for 6."}, "notes": ["The anisotropy field is 2K/M, the magnetic hardness is √(K/μ₀M²), and the bound on the energy product is for a coercivity as large as that field.", "The anisotropy is for 0 K, and includes the dipolar energy. We haven't tested the orbital moments against measurements.", "The remaining notes are on the crystal's structure and ground state.", "r²SCAN puts the magnetic metals Cr, Fe and Co too low in energy beside many of their compounds, so one that has been made can seem unstable, most of all where that element is among its competing phases.", "r²SCAN can give a metal moments that are too large, or that the real one lacks, and can choose the wrong order."], "structure": {"cell": {"a": 4.333, "c": 6.126}, "sites": [["Zr", "1a", 0, 0, 0], ["Ti", "1b", 0, 0, 0.5], ["Ti", "1c", 0.5, 0.5, 0], ["Ti", "1d", 0.5, 0.5, 0.5], ["Fe", "4i", 0, 0.5, 0.2596]], "relaxed_in": "r²SCAN", "starting_structure": "a calculated one from the Alexandria database"}, "values": {"anisotropy_constant_MJ_per_m3": 0.15, "anisotropy_energy_meV_per_magnetic_atom": 0.021, "easy_axis": "c", "direction_is_clear_of_the_k_point_error": true, "anisotropy_field_T": 1.5, "magnetic_hardness_parameter": 1.76, "bound_on_the_energy_product_kJ_per_m3": 12, "spin_magnetisation_T": 0.25, "orbital_moments_μB": {"spins along c": {"Zr": -0.018, "Ti1": -0.021, "Ti2": -0.031, "Ti3": -0.02, "Fe": 0.05}, "spins along a": {"Zr": -0.017, "Ti1": -0.025, "Ti2": -0.026, "Ti3": -0.022, "Fe": 0.049}}}, "ground_state": {"method": "r²SCAN", "program": "dft", "energy_above_hull_meV_per_atom": 76, "magnetic_order": "ferrimagnetic"}, "notes_on_the_results": {"notes": ["In the calculated order, spins are opposed in all of the Fe–Ti2 pairs at 2.69 Å and in none of the Fe–Fe pairs at 2.95 Å. An element's sites are numbered as they come in the structure. The real crystal's pattern can be another.", "Spin–orbit coupling is added to the collinear state by second variation. In r²SCAN the spin moments within atomic spheres are Zr −0.49, Ti1 −0.95, Ti2 −1.03, Ti3 −0.94, Fe 1.98 μB. The magnetic atoms are taken to be those of Ti2 and Fe.", "The easy axis is c. Spins at right angles to it, along a, cost 0.0214 meV per magnetic atom more, so K = 0.149 MJ/m³, to within about 0.012 from the k-points and how they are summed.", "In meV per magnetic atom, the energy along a less that along c is made of +0.0189 from spin–orbit coupling in second variation with smearing, +0.0022 from removing the smearing and +0.0004 from the dipolar fields between the atoms (without a sample's shape). Half the change in each element's spin–orbit energy is Zr +0.0105, Ti −0.0032, Fe +0.0117. That splits what two elements cause together equally between them, and would add up to the first part if second order were exact.", "Orbital moments are means over a site's atoms, projected on orthogonalised (Löwdin) atomic orbitals, in second variation, and positive where parallel to the atom's spin.", "The dipolar part is summed over the spin density of the run without spin–orbit coupling. It leaves out each atom's field on itself, taking an atom to be all the points that lie nearest to it. With touching spheres as the atoms, it would be +0.0003 meV per magnetic atom, in place of +0.0004.", "In its projected form, r²SCAN sees the spin density only along the direction that is being tested, so a tilt of the spins away from that direction has no exchange field. Symmetry lets the spins cant when they lie along some of these directions. The projected form leaves out the energy of that canting, which can exceed the whole anisotropy, and reverse its sign.", "The finest k-mesh has 3,456 points. The directions' energies are summed on it by tetrahedra, which have no smearing but converge more slowly with the k-mesh. The density, the spin and orbital moments and the elements' shares have a Gaussian smearing of 0.1 eV. The PAW data and the cutoff, of 561 eV, are the defaults of the DFT code."]}, "run_times": {"this_property": ["r²SCAN single point (8 atoms, 432 k-points, spin-polarised): 20 s on 4 vCPUs (Intel Xeon).", "NumPy and SciPy, dipolar sum over the spin density: 4 s on 4 vCPUs (Intel Xeon).", "r²SCAN single point with force-theorem magnetic anisotropy, continued from the converged state (8 atoms, 432 k-points, 3,456-point k-mesh for the non-self-consistent bands, spin-polarised): 2.9 min on 4 vCPUs (Intel Xeon).", "Together these used 13 vCPU-minutes."]}}